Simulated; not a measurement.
{"formula": "TaMo3BeB3", "space_group": "Amm2", "property": "plasma frequency and Fermi velocity", "method": {"name": "r²SCAN", "program": "The DFT code and BoltzTraP2 26.3.1", "known_error": "In our tests on 28 metals, its plasma frequencies missed the measured ones by 13% in the median and were mostly too high, most of all in the magnets Fe and FeSn, at 1.7 and 2.6 times the measured."}, "notes": ["BoltzTraP2 interpolated the bands from 392 irreducible k-points. The sums over the Fermi surface are at 300 K, without spin–orbit coupling. The plasma frequency is Drude's, unscreened. All electrons are taken to have one mean free path λ, which isn't calculated. Correlations that make electrons heavier are left out."], "structure": {"cell": {"a": 6.3, "b": 3.193, "c": 8.575}, "sites": [["Ta", "2a", 0, 0, 0], ["Mo", "2b", 0.5, 0, 0.0043], ["Mo", "4c", 0.245, 0, 0.2952], ["Be", "2b", 0.5, 0, 0.7148], ["B", "2a", 0, 0, 0.7083], ["B", "4c", 0.2478, 0, 0.5867]], "relaxed_in": "r²SCAN", "starting_structure": "a calculated one, made by putting other elements into a structure from the Materials Project or the Crystallography Open Database and relaxing it with the learned potential PET-OMat"}, "values": {"plasma_frequency_eV": 5.26, "rms_fermi_velocity_1e5_m_per_s": 5.19, "resistivity_times_mean_free_path_1e-16_ohm_m2": 10.0, "lowest_plasma_frequency_eV": 4.71, "highest_plasma_frequency_eV": 5.64, "resistivity_times_mean_free_path_along_best_axis_1e-16_ohm_m2": 8.36, "resistivity_times_mean_free_path_along_worst_axis_1e-16_ohm_m2": 12.7}, "ground_state": {"method": "r²SCAN", "program": "dft", "energy_above_hull_meV_per_atom": 0, "magnetic_order": "none"}, "notes_on_the_results": {"notes": ["The plasma frequency is 5.64 eV along c, 5.40 along a and 4.71 along b, with a root mean square of 5.26. On their own k-mesh, these sums have 0.42 states per eV and atom at the Fermi level.", "The resistivity times λ is 8.36 × 10⁻¹⁶ Ω m² along c, 9.93 along a and 12.7 along b, with a harmonic mean of 10.0."]}, "run_times": {"this_property": ["r²SCAN single point with band energies (8 atoms, 540 k-points, bands at 168 k-points): 11 s on 4 vCPUs (AMD EPYC).", "r²SCAN single point with band energies, 2 runs (8 atoms, 540 k-points): 8 s (bands at 392 k-points) and 9 s (bands at 320 k-points) on 16 vCPUs (AMD EPYC).", "BoltzTraP2, band interpolation and Boltzmann transport, 2 runs (8 atoms, 5 bands): 5 s (168 irreducible k-points) and 5 s (392 irreducible k-points) on 4 vCPUs (AMD EPYC).", "Together these used 5.9 vCPU-minutes."]}}